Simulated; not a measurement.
{"formula": "VCl2F", "space_group": "C2/m", "property": "orbital make-up of the electronic states", "method": {"name": "r²SCAN+U+rVV10 (U = 1 eV on V), with Löwdin's projections of the states", "program": "our DFT code", "known_error": "In our tests on eleven compounds of Cr to Ni, VASP's U, which acts on other orbitals than our DFT code's, gave the d states 1 to 9 points more of the valence edge, in one made the lowest empty state another band's, and moved the d states' centre up by up to 0.4 eV and the anion's p down by up to 0.6 in the five where those were compared, while another choice of orbitals often changes a share by 10 to 60% of itself."}, "notes": ["Our DFT code projects the states on free atoms' orbitals, made orthogonal by Löwdin's method, and our own script averages over energy, so counts and shares are approximate.", "A shell's centre is the mean energy of the middle 80% of its filled states, over all its element's atoms, and its marks are the means around their 10% and 90% points. Its count includes its share of the bonds, so a formally empty shell has one too.", "What a shell has below the lowest energy that is counted, as in the 2s bands of N, O and F, is left out, so its count can be short.", "Energies are from the valence-band top, and states are counted down to −12 eV. A shell may have gaps between its marks, so its centre is a mean and needn't be a level. Weight in a distant band can pull a mark far out, and the centre too.", "The U lowers the filled states of the shell that it acts on and raises the empty ones, so these figures depend on its size.", "The shares of the highest filled and the lowest empty state are means over any states that are degenerate with them. Those within 0.3 eV can differ, since a flatter band nearby can outweigh that state.", "The rest of the states lies in shells that aren't named, such as most elements' outer s, or in no orbital, as between the atoms. Most metals' empty p shells aren't projected on, so their neighbours' counts and shares take in part of that weight.", "The remaining notes are on the crystal's structure and ground state.", "In our tests on five chlorides and bromides, the gap in r²SCAN with a U was up to 1.5 eV too narrow. We have tested no fluoride, whose gap may be several eV too narrow.", "r²SCAN+U+rVV10 can choose the wrong magnetic order, or give one to a crystal that really has none.", "With a U, an order of the d orbitals can distort a crystal far more than it really does."], "caution": "The crystal's structure or ground state is in some doubt; see the notes after the results.", "values": {"filled_shells": {"V 3d": {"electrons_per_atom": 3.1, "centre_eV": -1.86, "lower_mark_eV": -5.3, "upper_mark_eV": -0.1}, "Cl 3p": {"electrons_per_atom": 5.4, "centre_eV": -2.52, "lower_mark_eV": -4.2, "upper_mark_eV": -1.4}, "F 2p": {"electrons_per_atom": 5.6, "centre_eV": -5.26, "lower_mark_eV": -6.8, "upper_mark_eV": -3.4}}, "shares_within_0.3_eV_of_the_valence_band_top_percent": {"V 3d": 75, "Cl 3p": 18, "F 2p": 7, "the rest": 1}, "shares_within_0.3_eV_of_the_conduction_band_bottom_percent": {"V 3d": 85, "Cl 3p": 9, "F 2p": 4, "the rest": 1}, "shares_of_the_highest_filled_state_percent": {"V 3d": 66, "Cl 3p": 26, "F 2p": 7, "the rest": 1}, "shares_of_the_lowest_empty_state_percent": {"V 3d": 86, "Cl 3p": 11, "F 2p": 3, "the rest": 1}}, "structure": {"cell": {"a": 12.128, "b": 3.851, "c": 6.906, "beta": 105.18}, "sites": [["V", "4i", 0.4999, 0, 0.2523], ["Cl", "4i", 0.3581, 0, 0.4272], ["Cl", "4i", 0.3608, 0, 0.9285], ["F", "4i", 0, 0, 0.7471]], "relaxed_in": "r²SCAN+U+rVV10 (U = 1 eV on V)", "starting_structure": "a guess, made by putting other elements into another crystal's structure, and relaxing or resizing it with learned potentials"}, "ground_state": {"method": "r²SCAN+U+rVV10", "program": "our DFT code", "energy_above_hull_meV_per_atom": 0, "magnetic_order": "antiferromagnetic"}, "notes_on_the_results": {"notes": ["The remaining notes are on the crystal's structure and ground state.", "The crystal's relaxation began in space group C2/m with 4 atoms in the primitive cell, and didn't keep that symmetry.", "The electrons with a U may settle in several states, and this is the lowest that a search found in this cell."]}, "run_times": {"this_property": ["Our DFT code, r²SCAN+U+rVV10 single point with density of states (16 atoms, 80 k-points, 810-point k-mesh for the density of states, spin-polarised): 48 s on 16 vCPUs (AMD EPYC)."]}}